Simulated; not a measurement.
{"formula": "Ca4Ta2O9", "space_group": "P2_1/c", "property": "point defect", "of": {"defect": "interstitial O"}, "method": {"name": "HSE06 supercell at one k-point, with the atoms held where r²SCAN left them after a search in PBEsol, and corrected for its size", "program": "VASP 6.6.1, with our DFT code for the band gap and the permittivities, and pydefect 0.10.1 for the correction"}, "notes": ["Charges from +2 to −2 were calculated, in a supercell of 120 atoms whose images lie 11.0 Å apart. There, at one mean-value k-point, away from Γ, VASP relaxed 16 defect structures with PBEsol, and then, with r²SCAN, the best at each charge that the defect held. A relaxation stops, often at its first step in the second functional, once it is predicted to gain under 4 meV more in the first or 8 meV in the second, and that gain is counted. One that runs out of steps may have up to 50 meV left. The size correction (after Kumagai and Oba) uses a static permittivity of 19 to 36 by axis.", "Only its likeliest places were calculated, so a lower one may have been missed. Only the nearest neighbours are listed, so longer bonds may be left out.", "The remaining notes are on the crystal's structure and ground state.", "In a wide-gap oxide of Ti, V, Nb, Ta, Mo or W, the gap in r²SCAN is typically 0 to 15% below the measured edge of absorption, by our tests."], "caution": "Some of these results are doubtful; see the notes after them.", "structure": {"cell": {"a": 9.807, "b": 5.519, "c": 17.046, "beta": 124.04}, "sites": [["Ca", "2a", 0, 0, 0], ["Ca", "2d", 0.5, 0, 0.5], ["Ca", "4e", 0.0463, 0.0196, 0.395], ["Ca", "4e", 0.2855, 0.5033, 0.7709], ["Ca", "4e", 0.3773, 0.0183, 0.0715], ["Ta", "4e", 0.174, 0.5079, 0.3358], ["Ta", "4e", 0.3322, 0.5105, 0.1641], ["O", "4e", 0.0458, 0.699, 0.7498], ["O", "4e", 0.1226, 0.6154, 0.4238], ["O", "4e", 0.172, 0.1702, 0.5533], ["O", "4e", 0.1979, 0.7039, 0.6293], ["O", "4e", 0.2236, 0.0923, 0.735], ["O", "4e", 0.2638, 0.2103, 0.4038], ["O", "4e", 0.378, 0.6783, 0.3987], ["O", "4e", 0.4434, 0.6183, 0.1069], ["O", "4e", 0.48, 0.2089, 0.2176]], "relaxed_in": "r²SCAN", "starting_structure": "a calculated one from the Materials Project"}, "values": {"host_band_gap_eV": 5.58, "stable_charges": [2, 0, -2], "transition_levels": [{"charges": "+2/0", "above_valence_band_eV": 0.99, "below_conduction_band_eV": 4.59}, {"charges": "0/-2", "above_valence_band_eV": 3.02, "below_conduction_band_eV": 2.56}]}, "ground_state": {"method": "r²SCAN", "program": "our DFT code", "energy_above_hull_meV_per_atom": 0, "magnetic_order": "none"}, "notes_on_the_results": {"notes": ["VASP then ran HSE06 on five of the defect's structures and on the perfect cell, with the atoms held. Those are the states that were stable in r²SCAN or might become so, and the hybrid hasn't tested any other charge. The valence-band top is the perfect cell's highest level, moved by r²SCAN's step from its k-point to the true top, and the gap of 5.6 eV is HSE06's by our DFT code. These values leave out spin–orbit coupling, which narrows the ground state's gap by 0.05 eV.", "As the Fermi level rises through the gap, the defect's charge goes from +2 to 0, then −2. (+2/0) lies 0.99 eV above the valence-band top and 4.59 eV below the conduction-band bottom. It takes more than one electron at once (negative U), and there the charge +1 lies 0.21 eV higher. (0/−2) lies 3.02 eV above the valence-band top and 2.56 eV below the conduction-band bottom. It takes more than one electron at once (negative U), and there the charge −1 lies 0.21 eV higher.", "Counting from the valence-band top, the study from r²SCAN's energies, in the same gap, has (+2/0) at 0.94 eV; (0/−2) at 2.90 eV.", "At a charge of −2, it has 1 Ta at 1.97 Å, 3 Ca at 2.20 to 2.24 Å and 2 O at 2.38 Å, and 3 O atoms have moved 0.7 to 0.9 Å away from it. At a charge of 0, it has 1 O at 1.48 Å. At a charge of +2, it has 2 O at 1.46 to 1.52 Å.", "At a charge of +1, HSE06 leaves a force of 1.5 eV/Å, net of any in the perfect cell, on an atom of a localised state that misses being stable by 0.21 eV, so that state might gain up to some tenths of an eV by relaxing.", "In the study in r²SCAN, the last hole at a charge of +2 is bound hardly more deeply, if at all, than one that traps itself in the perfect crystal, which gains 1.06 eV with its self-interaction avoided. So it may belong or pass to the host, and that charge may not be stable. In such a compound of Ta, HSE06's gap may be too wide as well as too narrow, and the levels' depths err with it."], "on_the_method": {"known_error": "This sort of defect wasn't checked systematically, but donors' levels deeper than 0.1 eV were 0.3 eV from measured ones on average, and anion vacancies' 0.5 eV."}}, "run_times": {"this_property": ["Our DFT code, r²SCAN single point (60 atoms, 16 k-points): 13 s on 16 vCPUs (AMD EPYC).", "Our DFT code, HSE06 single point with band energies (60 atoms, 8 k-points, bands at 3 k-points): 5.3 min on 32 vCPUs (AMD EPYC).", "Our DFT code, r²SCAN single point with band energies (60 atoms, 30 k-points, bands at 4 k-points): 22 s on 16 vCPUs (AMD EPYC).", "Our DFT code, r²SCAN DFPT Γ-point phonons, permittivity and Born charges with their ground state (60 atoms, 16 k-points, further k-points of its own for the field's response): 6.3 min on 16 vCPUs (AMD EPYC).", "pydefect, finite-size charge corrections, 19 runs: 2 to 3 s each on 4 vCPUs (AMD EPYC), summing to 41 s.", "Its runs, timed or not, include those on the perfect crystal, and the semilocal search for the defect's structures."]}}